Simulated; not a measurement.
{"formula": "Sr2Cu3AuSb4", "space_group": "P-4m2", "property": "orbital make-up of the electronic states", "method": {"name": "r²SCAN, with Löwdin's projections of the states", "program": "our DFT code", "known_error": "In our tests on 61 crystals, our DFT code and VASP agreed within 0.05 eV on a centre and 1 point on a share nine times in ten, but another choice of orbitals often changes a share by 10 to 60% of itself, and typically moves a centre by 0.1 eV, or by 0.3 for an early metal's d and 0.7 for a metal's p."}, "notes": ["Our DFT code projects the states on free atoms' orbitals, made orthogonal by Löwdin's method, and our own script averages over energy, so counts and shares are approximate.", "A shell's centre is the mean energy of the middle 80% of its filled states, over all its element's atoms, and its marks are the means around their 10% and 90% points. Its count includes its share of the bonds, so a formally empty shell has one too.", "Energies are from the Fermi level, and states are counted down to −12 eV, or −17 for Sb 5s and Sb 5p. A shell may have gaps between its marks, so its centre is a mean and needn't be a level. Weight in a distant band can pull a mark far out, and the centre too.", "Densities of states are of both spins, and are converged to about 5%, except beside narrow peaks and in dips. Those at the Fermi level are averaged over about 0.1 eV, so beside a steep edge they take in its tail.", "The rest of the states lies in shells that aren't named, such as most elements' outer s, or in no orbital, as between the atoms. Most metals' empty p shells aren't projected on, so their neighbours' counts and shares take in part of that weight.", "The empty d shell of Sr is projected on for the shares, and not for the counts.", "The d shell of Sr is wide enough to take in part of the neighbours' states, so its weight at the Fermi level can be too high.", "These states are calculated without spin–orbit coupling, which would split Au 5d and Sb 5p."], "values": {"filled_shells": {"Cu 3d": {"electrons_per_atom": 9.8, "centre_eV": -3.16, "lower_mark_eV": -4.1, "upper_mark_eV": -2.1}, "Au 5d": {"electrons_per_atom": 9.7, "centre_eV": -4.97, "lower_mark_eV": -5.8, "upper_mark_eV": -3.0}, "Sb 5s": {"electrons_per_atom": 1.8, "centre_eV": -9.63, "lower_mark_eV": -11.3, "upper_mark_eV": -3.7}, "Sb 5p": {"electrons_per_atom": 4.1, "centre_eV": -3.24, "lower_mark_eV": -5.9, "upper_mark_eV": -0.7}}, "states_at_the_fermi_level_per_eV_per_atom": 0.32, "mean_states_per_eV_per_atom_in_ranges_from_the_fermi_level": {"−1.5 to 0 eV": 0.43, "−0.3 to 0 eV": 0.35, "0 to 0.3 eV": 0.26, "0 to 1.5 eV": 0.18}, "shares_at_the_fermi_level_percent": {"Sb 5p": 60, "Cu 3d": 13, "Sr 4d": 12, "Au 5d": 4, "Sb 5s": 4, "the rest": 7}, "states_at_the_fermi_level_per_eV_per_atom_of_its_element": {"Sr 4d": 0.19, "Cu 3d": 0.14, "Au 5d": 0.14, "Sb 5s": 0.034, "Sb 5p": 0.47}}, "structure": {"cell": {"a": 4.623, "c": 10.868}, "sites": [["Sr", "2g", 0, 0.5, 0.2412], ["Cu", "1a", 0, 0, 0], ["Cu", "2g", 0, 0.5, 0.6269], ["Au", "1b", 0.5, 0.5, 0], ["Sb", "1c", 0.5, 0.5, 0.5], ["Sb", "1d", 0, 0, 0.5], ["Sb", "2g", 0, 0.5, 0.8622]], "relaxed_in": "r²SCAN", "starting_structure": "a calculated one from the Alexandria database"}, "ground_state": {"method": "r²SCAN", "program": "our DFT code", "energy_above_hull_meV_per_atom": 43, "magnetic_order": "none"}, "notes_on_the_results": {"notes": ["Within 1.5 eV of the Fermi level the density of states, per eV and atom and averaged over about 0.1 eV, is highest (0.58) at the lower end of that range. Within 1.5 eV of the Fermi level it is lowest (0.13) at +0.95 eV."]}, "run_times": {"this_property": ["Our DFT code, r²SCAN single point with density of states, 2 runs (10 atoms, 256 k-points, 1,176-point k-mesh for the density of states): 44 to 46 s each on 16 vCPUs (AMD EPYC).", "Of these, the runs added for the analysis of the shells (methods run: r²SCAN) used 12 vCPU-minutes.", "Of these, the runs added for the analysis of the Fermi level (methods run: r²SCAN) used 12 vCPU-minutes.", "A calculation may also rest on runs that weren't added for it."]}}